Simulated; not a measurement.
{"formula": "TiCo3", "space_group": "P6_3/mmc", "property": "orbital make-up of the electronic states", "method": {"name": "r²SCAN, with Löwdin's projections of the states", "program": "our DFT code", "known_error": "In our tests on 61 crystals, our DFT code and VASP agreed within 0.05 eV on a centre and 1 point on a share nine times in ten, but another choice of orbitals often changes a share by 10 to 60% of itself, and typically moves a centre by 0.1 eV, or by 0.3 for an early metal's d and 0.7 for a metal's p."}, "notes": ["Our DFT code projects the states on free atoms' orbitals, made orthogonal by Löwdin's method, and our own script averages over energy, so counts and shares are approximate.", "A shell's centre is the mean energy of the middle 80% of its filled states, over all its element's atoms, and its marks are the means around their 10% and 90% points. Its count includes its share of the bonds, so a formally empty shell has one too.", "Energies are from the Fermi level, and states are counted down to −12 eV, or −17 for Ti 3d. A shell may have gaps between its marks, so its centre is a mean and needn't be a level. Weight in a distant band can pull a mark far out, and the centre too.", "Densities of states are of both spins, and are converged to about 5%, except beside narrow peaks and in dips. Those at the Fermi level are averaged over about 0.1 eV, so beside a steep edge they take in its tail.", "The rest of the states lies in shells that aren't named, such as most elements' outer s, or in no orbital, as between the atoms. Most metals' empty p shells aren't projected on, so their neighbours' counts and shares take in part of that weight.", "The remaining notes are on the crystal's structure and ground state.", "r²SCAN puts the magnetic metals Cr, Fe and Co too low in energy beside many of their compounds, so one that has been made can seem unstable, most of all where that element is among its competing phases.", "r²SCAN can give a metal moments that are too large, or that the real one lacks, and can choose the wrong order."], "caution": "The crystal's structure or ground state is in some doubt; see the notes after the results.", "structure": {"cell": {"a": 5.036, "c": 4.24}, "sites": [["Ti", "2c", "1/3", "2/3", 0.25], ["Co", "6h", 0.8382, 0.6764, 0.25]], "relaxed_in": "r²SCAN", "starting_structure": "a calculated one from the Open Quantum Materials Database"}, "values": {"filled_shells": {"Ti 3d": {"electrons_per_atom": 3.0, "centre_eV": -2.45, "lower_mark_eV": -4.5, "upper_mark_eV": -0.5}, "Co 3d": {"electrons_per_atom": 7.8, "centre_eV": -2.36, "lower_mark_eV": -4.2, "upper_mark_eV": -0.7}}, "states_at_the_fermi_level_per_eV_per_atom": 1.06, "mean_states_per_eV_per_atom_in_ranges_from_the_fermi_level": {"−1.5 to 0 eV": 1.33, "−0.3 to 0 eV": 1.13, "0 to 0.3 eV": 1.08, "0 to 1.5 eV": 0.92}, "shares_at_the_fermi_level_percent": {"Co 3d": 73, "Ti 3d": 17, "the rest": 10}, "states_at_the_fermi_level_per_eV_per_atom_of_its_element": {"Ti 3d": 0.71, "Co 3d": 1.04}}, "ground_state": {"method": "r²SCAN", "program": "our DFT code", "energy_above_hull_meV_per_atom": 97, "magnetic_order": "ferrimagnetic"}, "notes_on_the_results": {"notes": ["Within 1.5 eV of the Fermi level the density of states, per eV and atom and averaged over about 0.1 eV, is highest (1.94) at −1.00 eV. Within 1.5 eV of the Fermi level it is lowest (0.44) at +0.65 eV.", "The remaining notes are on the crystal's structure and ground state.", "Another structure of this formula, a measured one (COD 1523987) in space group Pm-3m, lies 53 meV per atom below the crystal."]}, "run_times": {"this_property": ["Our DFT code, r²SCAN single point with density of states (8 atoms, 576 k-points, 3,600-point k-mesh for the density of states, spin-polarised): 28 s on 16 vCPUs (AMD EPYC)."]}}